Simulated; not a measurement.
{"formula": "Y", "space_group": "P6_3/mmc", "property": "electron–phonon coupling and superconductivity", "method": {"name": "An attempt at harmonic phonons and their coupling to the electrons by linear response in r²SCAN, without spin–orbit coupling, and then at the isotropic Eliashberg equations, with an assumed μ* of 0.13, the conventional value (arXiv:cond-mat/9604124), which we take at the phonons' root mean square energy", "program": "dft", "known_error": "In our tests on 39 superconductors it gave 0.3 to 5.5 times the measured transition temperature, and typically 1.3 times, on 20 its λ was typically 1.5 times the value inferred from experiment, and a few metals that hardly superconduct, or don't, got transitions of up to 12 K."}, "notes": ["Spin fluctuations are left out, and if they are strong here they would lower the transition, or remove it.", "The remaining notes are on the crystal's structure and ground state.", "r²SCAN can give a metal moments that are too large, or that the real one lacks, and can choose the wrong order."], "caution": "Some of these results are doubtful; see the notes after them.", "structure": {"cell": {"a": 3.641, "c": 5.879}, "sites": [["Y", "2c", "1/3", "2/3", 0.25]], "relaxed_in": "r²SCAN", "starting_structure": "a measured one from the Crystallography Open Database"}, "values": {"electron_phonon_coupling_lambda": null, "superconducting_temperature_K": null}, "measured": ["The measured resistivity is 59.6 μΩ cm, at room temperature, on a polycrystal (quoted by Wikipedia).", "The measured Sommerfeld coefficient is 8.2 mJ/K² per mole of formula units, below 4 K, by heat capacity, on metal refined by electrotransport (Wells et al., Journal of Physics F: Metal Physics, 1976).", "A measured resistivity includes scattering by defects, and in a magnet by spins.", "A measured coefficient includes the enhancement of the electrons' mass by phonons and by spin fluctuations."], "ground_state": {"method": "r²SCAN", "program": "dft", "energy_above_hull_meV_per_atom": 0, "magnetic_order": "ferromagnetic"}, "notes_on_the_results": {"notes": ["No value is given. The ground state has moments, which a run in PBEsol didn't keep, and this calculation is of the crystal without them.", "The run's numbers follow all the same. They may be far off.", "The DFT code relaxed the crystal again in r²SCAN, where its volume is 0.8% smaller and its cell's proportions change by 4%. Linear response gave its harmonic phonons and their coupling to the electrons, on a mesh that stands for a supercell 15 Å wide. The electrons' smearing of 0.4 eV, with which the phonons were calculated, can hide a weak charge-density wave. For the sums over the Fermi surface, the phonons and their coupling were interpolated onto a much denser mesh.", "Coupling: λ = 0.66, with 1.78 states per eV per atom at r²SCAN's Fermi level. The phonons that couple have a logarithmic mean of 10.9 meV and a root mean square of 11.9 meV, so λ⟨ω²⟩ = 94 meV². That product goes inversely as the mass of the atoms that move, so it weighs light atoms most, and compares the strength of scattering only between crystals of like masses. The highest phonon is 19.5 meV.", "Phonons under 10.8 meV give half of λ. By wavevector, the 40% of the zone that couples most strongly gives half. The three lowest of the 6 branches give 66%.", "Transition: the isotropic Eliashberg equations give 2.7 K with an assumed repulsion of μ* = 0.13 at the phonons' root mean square energy, 3.7 K with 0.10 and 1.8 K with 0.16. McMillan's formula gives 2.8 K, and Allen and Dynes's 2.9 K.", "The anisotropic equations, which let the gap vary over the Fermi surface as it can in a clean crystal, and follow the density of states away from the Fermi level, give 3.0 K. At a quarter of that temperature, the middle 90% of the states at the Fermi level have gaps of 0.33 to 0.59 meV, a spread of 60% of their mean.", "The coupling makes the electrons 1 + λ = 1.66 times as heavy, and with that their heat capacity over the temperature is γ = 6.97 mJ/(mol K²) per formula unit. The bands alone give a plasma energy of E = 3.9 eV and a Fermi speed of v = 0.33 × 10⁶ m/s, in the mean over directions. Without defects, the London penetration depth is then ħc√(1 + λ)/E = 65 nm. Mitrović's fit gives a superconducting gap of Δ = 0.412 meV for the isotropic transition, and so a coherence length of ħv/(πΔ(1 + λ)) = 102 nm.", "With an eighth of the points on the mesh for the Fermi surface, λ comes out within 1%, and the transition within 0.1 K. The full mesh's density of states is within 3% of the converged one. The phonons' own mesh wasn't refined. At q = (0, 0, 0.5) and q = (0.5, 0, 0.5) in the reciprocal axes of the cell that is given, where a distortion would double the primitive cell, the phonons are merely interpolated, so an instability there could be missed.", "The remaining notes are on the crystal's structure and ground state.", "Learned potentials relaxed some other structures of this formula and put them higher, and DFT didn't calculate them, so one may still be lower."]}, "run_times": {"this_property": ["r²SCAN single point (2 atoms, 196 k-points): 5 s on 4 vCPUs (AMD EPYC).", "r²SCAN relaxation, 2 runs (2 atoms): 10 s (1,764 k-points, 5 steps) and 10 s (3,888 k-points, 2 steps) on 4 vCPUs (AMD EPYC).", "r²SCAN DFPT electron–phonon coupling with its ground state, Boltzmann resistivity and Eliashberg equations (2 atoms, 1,296 k-points, 48-point q-mesh, 24,576-point fine k- and q-mesh): 11 min on 16 vCPUs (AMD EPYC).", "Together these used 2.9 vCPU-hours."]}}